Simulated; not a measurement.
{"formula": "CsNaFe9(PO4)6F2", "space_group": "P-1", "property": "band gap", "method": {"name": "HSE06, without phonons or spin–orbit coupling", "program": "dft", "known_error": "In our tests on 44 magnetic insulators of 3d metals, HSE06 missed the measured gap, mostly an edge of absorption, by 0.7 eV on average, and was usually too wide."}, "notes": ["Whether the gap is direct is judged in the zone of the magnetic cell, which is twice as large as the crystal's primitive cell and folds its bands.", "Excitations within a partly filled d shell can absorb light far below this gap.", "The remaining notes are on the crystal's structure and ground state.", "r²SCAN+U can choose the wrong magnetic order, or give one to a crystal that really has none.", "With a U, an order of the d orbitals can distort a crystal far more than it really does."], "structure": {"cell": {"a": 8.051, "b": 8.2, "c": 8.75, "alpha": 72.4, "beta": 72.51, "gamma": 81.3}, "sites": [["Cs", "1a", 0, 0, 0], ["Na", "1h", 0.5, 0.5, 0.5], ["Fe", "1b", 0, 0, 0.5], ["Fe", "2i", 0.0988, 0.4812, 0.8144], ["Fe", "2i", 0.2321, 0.2348, 0.519], ["Fe", "2i", 0.3492, 0.6445, 0.0007], ["Fe", "2i", 0.4812, 0.0956, 0.8156], ["P", "2i", 0.1766, 0.6561, 0.3319], ["P", "2i", 0.249, 0.2473, 0.1297], ["P", "2i", 0.344, 0.8214, 0.6709], ["O", "2i", 0.0444, 0.7943, 0.3885], ["O", "2i", 0.0936, 0.3377, 0.0597], ["O", "2i", 0.1171, 0.612, 0.1948], ["O", "2i", 0.1825, 0.1823, 0.319], ["O", "2i", 0.1967, 0.5029, 0.4777], ["O", "2i", 0.2006, 0.9414, 0.6086], ["O", "2i", 0.2838, 0.6385, 0.7737], ["O", "2i", 0.3354, 0.0935, 0.06], ["O", "2i", 0.3599, 0.7212, 0.2328], ["O", "2i", 0.3841, 0.8888, 0.8035], ["O", "2i", 0.3872, 0.3795, 0.0805], ["O", "2i", 0.4974, 0.1987, 0.4727], ["F", "2i", 0.2694, 0.2719, 0.7397]], "relaxed_in": "r²SCAN+U (U = 2.5 eV on Fe)", "starting_structure": "a calculated one from the Open Quantum Materials Database"}, "values": {"band_gap_eV": 3.46, "gap_type": "direct", "least_direct_gap_eV": 3.46, "sizes_of_the_largest_moments_within_atomic_spheres_μB": {"Fe": 3.47}}, "ground_state": {"method": "r²SCAN+U", "program": "dft", "energy_above_hull_meV_per_atom": 2, "band_gap_eV": 2.8, "magnetic_order": "antiferromagnetic"}, "notes_on_the_results": {"notes": ["The remaining notes are on the crystal's structure and ground state.", "The crystal's relaxation began in space group C2/m with 43 atoms in the primitive cell, and didn't keep that symmetry."]}, "run_times": {"this_property": ["HSE06 single point with band energies (86 atoms, 4 k-points, bands at 3 k-points, spin-polarised): 1.9 min on 32 vCPUs (AMD EPYC)."]}}